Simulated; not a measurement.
{"formula": "RbAcF4", "space_group": "P4/mmm", "property": "effective masses", "method": {"name": "r²SCAN without spin–orbit coupling or phonons, as the bare bands' conductivity masses, averaged over each edge's carriers at 300 K", "program": "The DFT code and BoltzTraP2 26.3.1"}, "notes": ["A carrier's mass is the harmonic mean over directions.", "The distance to the next band is the least at one k-point, among the states within 0.1 eV of the edge.", "Spin–orbit coupling on its heavy atoms can change the masses markedly.", "Values are capped at 50 mₑ. A heavier mass is only rough, and the interpolation's noise can make it far too light.", "The remaining notes are on the crystal's structure and ground state.", "The gap of a halide in r²SCAN is typically 25 to 35% too narrow, by our tests."], "caution": "Some of these results are doubtful; see the notes after them.", "structure": {"cell": {"a": 4.24, "c": 6.531}, "sites": [["Rb", "1a", 0, 0, 0], ["Ac", "1d", 0.5, 0.5, 0.5], ["F", "4i", 0, 0.5, 0.2899]], "relaxed_in": "r²SCAN", "starting_structure": "a calculated one from the Alexandria database"}, "values": {"electron_mass_mₑ": 0.53, "electron_masses_by_direction_mₑ": {"in the ab plane": 0.54, "along c": 0.52}, "electron_density_of_states_mass_mₑ": 0.52, "effective_density_of_conduction_states_at_300_K_per_cm3": 9.5e+18, "conduction_bottom_at": "Γ", "distance_to_the_next_conduction_band_eV": 1.12, "hole_mass_mₑ": 4.6, "hole_masses_by_direction_mₑ": {"in the ab plane": 3.1, "along c": "over 50"}, "hole_density_of_states_mass_mₑ": 5.8, "effective_density_of_valence_states_at_300_K_per_cm3": 3.5e+20, "valence_top_at": "M", "distance_to_the_next_valence_band_eV": 0.1}, "ground_state": {"method": "r²SCAN", "program": "dft", "energy_above_hull_meV_per_atom": 21, "magnetic_order": "none"}, "notes_on_the_results": {"notes": ["Holes, whose edge lies at M: 3.13 mₑ in the ab plane and 120 along c, with a harmonic mean of 4.64. Their density-of-states mass, with all bands and valleys, is 5.79 mₑ. At the edge's own wavevector, the next band lies 0.16 eV lower. Among the states within 0.1 eV of the edge, that vertical distance falls to about 0.10 eV.", "The remaining notes are on the crystal's structure and ground state.", "The crystal lies 21 meV per atom above another structure of this formula, one built by analogy with a form of RbLaF₄, in space group Pnma."], "on_the_method": {"known_error": "We have no test on bands as narrow as its holes', whose masses depend strongly on the functional, and whose real carriers often hop as small polarons, while in our tests the electrons' masses of 12 semiconductors were 8% off HSE06's."}}, "run_times": {"this_property": ["r²SCAN single point with band energies, 5 runs (6 atoms, 72 k-points): from 5 s (bands at 57 k-points) to 18 s (bands at 185 k-points) on 4 vCPUs (AMD EPYC), summing to 62 s.", "BoltzTraP2, band interpolation and Boltzmann transport (6 atoms, 7 bands, 262 irreducible k-points): 7 s on 4 vCPUs (AMD EPYC).", "Together these used 4.6 vCPU-minutes."]}}